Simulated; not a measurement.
{"formula": "CsNaZrS3", "space_group": "Cmcm", "property": "spin–orbit splittings at the band edges", "method": {"name": "r²SCAN with spin–orbit coupling", "program": "dft", "known_error": "In our tests on 11 semiconductors with no atom heavier than tellurium, r²SCAN's split-off energies were typically 5% under the measured ones (in Carrier and Wei, arXiv:cond-mat/0403409), while its gaps are usually too narrow, and its spin splittings have had only one test against measurement (Sakano et al., arXiv:1205.3005)."}, "notes": ["The bands, and so the gap, were made self-consistent with spin–orbit coupling, with no atom moved.", "The crystal has an inversion, which with time reversal keeps every level twofold, so no band's spins are split.", "Coordinates of k are in the reciprocal axes of the conventional cell.", "The remaining notes are on the crystal's structure and ground state.", "The gap in r²SCAN+rVV10 is typically 20 to 30% too narrow, by our tests."], "structure": {"cell": {"a": 7.292, "b": 13.326, "c": 7.026}, "sites": [["Cs", "4c", 0, 0.2367, 0.25], ["Na", "4c", 0, 0.9306, 0.25], ["Zr", "4c", 0, 0.553, 0.25], ["S", "4c", 0, 0.7283, 0.25], ["S", "8e", 0.2674, 0, 0]], "relaxed_in": "r²SCAN+rVV10", "starting_structure": "a calculated one, made by putting other elements into a structure from the Materials Project or the Crystallography Open Database and relaxing it with the learned potential PET-OMat"}, "values": {"r²SCAN_gap_without_the_coupling_eV": 2.14, "r²SCAN_gap_with_the_coupling_eV": 2.14, "valence_top_at": "zone-boundary point k = (0, 1, 0)", "conduction_bottom_at": "Γ", "valence_spin_splitting_meV": 0, "valence_spin_splitting_coefficient_α_eV_Å": 0, "conduction_spin_splitting_meV": 0, "conduction_spin_splitting_coefficient_α_eV_Å": 0}, "ground_state": {"method": "r²SCAN+rVV10", "program": "dft", "energy_above_hull_meV_per_atom": 37, "magnetic_order": "none"}, "notes_on_the_results": {"notes": ["Without the coupling, neither edge is a threefold level that lies clear of the other bands, so no split-off energy is given."]}, "run_times": {"this_property": ["r²SCAN single point, 2 runs (12 atoms): 9 s (36 k-points) and 18 s (120 k-points) on 4 vCPUs (Intel Xeon).", "r²SCAN single point with band energies (12 atoms, 36 k-points, bands at 52 k-points): 5 s on 16 vCPUs (Intel Xeon).", "r²SCAN single point with band energies (12 atoms, 36 k-points, bands at 15 k-points): 14 s on 4 vCPUs (Intel Xeon).", "r²SCAN+SOC single point with band energies (12 atoms, 36 k-points, with a search for the band edges over many further k-points): 13 s on 16 vCPUs (Intel Xeon).", "Together these used 7.5 vCPU-minutes."]}}